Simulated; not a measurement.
{"formula": "SnSi2O6", "space_group": "C2/c", "property": "lattice thermal conductivity", "of": {"temperature_K": 300}, "method": {"name": "the phonons' Boltzmann equation with three-phonon, four-phonon and isotope scattering, and wave-like tunnelling between branches, on forces from r²SCAN", "program": "The DFT code, phono3py 4.13 and FourPhonon 1.3, with our own scripts for the force constants", "known_error": "In our test of r²SCAN near 300 K on 44 crystals that are bonded in three dimensions, it lay typically 13% above single crystals' measured values and 50% above polycrystals', and one in ten was off by a factor of 2."}, "notes": ["The crystal is taken as perfectly ordered, and any mixing of its elements on one kind of site, as in a solid solution, would usually lower the conductivity, and greatly if their masses differ widely.", "The conductivity is a mean over directions, for the perfect lattice as it is at 0 K, whether or not that survives to this temperature.", "The force constants were fitted to the forces in 78 randomly displaced supercells, with Born charges found by perturbation theory with r²SCAN.", "The strongest bonds set the cubic forces' share, which says little of a loosely held atom.", "The carriers' medians are weighted by the heat that each mode carries, and that of the free path needn't be the product of the other two. These medians follow whichever modes still carry the heat, so more scattering can raise them.", "Branches are counted from the lowest at each wavevector.", "The phonons' mesh has 350 wavevectors, and a listed mode's share of the heat is that of all its equivalent wavevectors together. The modes nearest Γ also stand for the longer waves that the mesh misses, so their shares, and those of the lowest frequencies, depend on the mesh.", "Tunnelling between branches is in the conductivity, and is left out of the shares of the heat and of the medians.", "The grains' walls are taken to scatter every phonon. The values by axis within one grain have the bulk crystal's tunnelling.", "An element's sites are numbered in the order in which the structure lists them.", "Wavevectors q are in the reciprocal axes of the conventional cell.", "The values leave out spin–orbit coupling.", "The remaining notes are on the crystal's structure and ground state.", "The gap in r²SCAN is typically 20 to 30% too narrow, by our tests."], "structure": {"cell": {"a": 9.703, "b": 8.918, "c": 5.355, "beta": 109.58}, "sites": [["Sn", "4e", 0, 0.1085, 0.25], ["Si", "8f", 0.1982, 0.4163, 0.2387], ["O", "8f", 0.1195, 0.0689, 0.6461], ["O", "8f", 0.143, 0.4934, 0.462], ["O", "8f", 0.1474, 0.2452, 0.1973]], "relaxed_in": "r²SCAN", "starting_structure": "a calculated one from the Materials Project"}, "values": {"conductivity_W_per_m_K": 13, "conductivity_by_axis_W_per_m_K": {"a": 11, "b": 12, "c": 16}, "principal_conductivities_W_per_m_K": [10, 12, 16], "isotopically_pure_conductivity_W_per_m_K": 13, "conductivity_in_100_nm_grains_W_per_m_K": 7.3, "conductivity_by_axis_within_one_100_nm_grain_W_per_m_K": {"a": 5.9, "b": 6.0, "c": 11}, "frequency_below_which_heat_is_carried_in_100_nm_grains_cm-1": {"50%": 97, "90%": 297}, "percent_of_heat_by_the_lowest_three_branches_in_100_nm_grains": 60, "lattice_thermal_diffusivity_mm2_per_s": 5.9, "isochoric_heat_capacity_MJ_per_m3_K": 2.18, "heat_carriers": {"median_free_path_nm": 74, "median_speed_km_per_s": 3.5, "median_lifetime_ps": 19, "percent_of_heat_capacity_that_carries_half_the_heat": 0.99}, "frequency_below_which_heat_is_carried_cm-1": {"50%": 70, "90%": 229}, "percent_of_heat_by_frequency_cm-1": {"0 to 50": 29, "50 to 100": 42, "100 to 150": 9, "150 to 200": 6, "200 to 250": 7, "250 to 300": 2, "300 to 350": 2, "over 350": 4}, "percent_of_heat_by_branch": {"1": 28, "2": 27, "3": 21, "4": 1, "5": 1, "6": 1, "7 to 54": 20}, "modes_that_carry_the_most_heat": [{"branch": 3, "at": "q = (0, 1/5, 0)", "equivalent_wavevectors": 2, "frequency_cm-1": 50, "speed_km_per_s": 6.6, "lifetime_ps": 55, "percent_of_heat": 3.5}, {"branch": 1, "at": "q = (0, 1/5, 0)", "equivalent_wavevectors": 2, "frequency_cm-1": 27, "speed_km_per_s": 3.3, "lifetime_ps": 190, "percent_of_heat": 3.1}, {"branch": 2, "at": "q = (1/5, 1/5, 0)", "equivalent_wavevectors": 4, "frequency_cm-1": 39, "speed_km_per_s": 3.7, "lifetime_ps": 84, "percent_of_heat": 2.9}, {"branch": 3, "at": "q = (1/5, 0, 0)", "equivalent_wavevectors": 2, "frequency_cm-1": 48, "speed_km_per_s": 6.3, "lifetime_ps": 52, "percent_of_heat": 2.9}, {"branch": 1, "at": "q = (0, 0, 1/7)", "equivalent_wavevectors": 2, "frequency_cm-1": 33, "speed_km_per_s": 3.5, "lifetime_ps": 120, "percent_of_heat": 2.5}, {"branch": 1, "at": "q = (1/5, 1/5, 0)", "equivalent_wavevectors": 4, "frequency_cm-1": 37, "speed_km_per_s": 3.4, "lifetime_ps": 79, "percent_of_heat": 2.3}, {"branch": 1, "at": "q = (1/5, 0, 0)", "equivalent_wavevectors": 2, "frequency_cm-1": 26, "speed_km_per_s": 3.6, "lifetime_ps": 120, "percent_of_heat": 2.2}, {"branch": 2, "at": "q = (0, 0, 1/7)", "equivalent_wavevectors": 2, "frequency_cm-1": 35, "speed_km_per_s": 3.6, "lifetime_ps": 90, "percent_of_heat": 2.1}], "heat_capacity_weighted_anharmonic_linewidth_percent_of_frequency": 1.2, "cubic_forces_at_classical_thermal_displacements_percent_of_harmonic": 13, "four_phonon_percent_of_heat_carrying_phonons_scattering": 8, "tunnelling_percent_of_conductivity": 2}, "ground_state": {"method": "r²SCAN", "program": "dft", "energy_above_hull_meV_per_atom": 52, "magnetic_order": "none"}, "notes_on_the_results": {"notes": ["The direction of the lowest principal value lies 4° from the normal to b and c.", "The conductivity would be 9% higher without four-phonon scattering, and 1% lower in the relaxation-time approximation.", "Our own correction for the longest sound waves, which phono3py's mesh samples poorly, gives 16% of the conductivity.", "Tunnelling isn't calculated again for the mean values without four-phonon scattering, with one isotope of each element and in grains, but is held at 0.31 W/(m K).", "By the fitted force constants, the lowest optical mode at Γ is 124 cm⁻¹, with 85% of its kinetic energy on O (70% on O2 and 11% on O3) and 15% on Si; and the lowest mode of the waves that double the cell, at q = (1/2, 1/2, 1/2), is 63 cm⁻¹, with 57% of its kinetic energy on Sn, 32% on O (17% on O3) and 11% on Si.", "A separate calculation of its harmonic spectrum, by frozen waves, found no imaginary mode at its own wavevectors."]}, "run_times": {"this_property": ["Drawing of randomly displaced supercells: 2 s on 4 vCPUs (AMD EPYC).", "r²SCAN single point, 60 runs: from 6 s (54 atoms, 2×2×2 k-mesh) to 20 s (90 atoms, 2×2×2 k-mesh) on 16 vCPUs (AMD EPYC), summing to 12 min.", "r²SCAN single point, 22 runs: from 12 s (54 atoms, 6 k-points) to 24 s (72 atoms, 4 k-points) on 4 vCPUs (AMD EPYC), summing to 7.2 min.", "r²SCAN DFPT permittivity and Born charges with their ground state (18 atoms, 45 k-points, further k-points of its own for the field's response): 17 s on 16 vCPUs (AMD EPYC).", "phono3py and FourPhonon, phonon Boltzmann transport with three-phonon scattering and randomly sampled four-phonon processes, after a fit of force constants to given forces (18 atoms, 350 three-phonon q-points): 4.4 min on 16 vCPUs (AMD EPYC).", "Together these used 4.9 vCPU-hours."]}}